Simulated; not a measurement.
{"what": "Decomposition of AlH2(CH2CHCH2) in the gas", "formula": "AlC3H7", "abbreviations": {"CH2CHCH2": "allyl"}, "about": "The first step by which one uncharged molecule falls into two, in the gas, which competes with atomic layer deposition. Routes of several steps, chains of radicals, reactions between molecules and those on surfaces weren't searched, and any of them can be far faster. The molecule is a precursor, a co-reactant or a possible by-product of a cycle that deposits a conductor, and may never have been made. Formulas show which atoms are joined, and no multiple bonds.", "method": {"program": "The DFT code, in Gaussian basis sets, with all electrons and scalar relativity (X2C), but for the values that are marked as in plane waves.", "search": "The learned potential OrbMol-v2 searched each species' shapes, conformers and spins. It also ranked the breaking of every bond outside a ring, and the usual eliminations, in which an atom or group moves through a ring of up to six to another that then leaves. It sought the saddles of up to six with low products. DFT followed the loss of each ligand from a metal, and what the potential found likeliest of the rest. Retro-ene steps, those that break two bonds of a ring, and most within one alkyl group weren't searched.", "structures": "The lowest few forms of each low spin, and the saddles, were relaxed in PBE0-D3(BJ), which also gave the harmonic vibrations. That used x2c-TZVPPall on C and H, and the energies' basis on other atoms.", "energies": "Single points on those structures, each with a search for lower electronic states, in x2c-TZVPPall (quadruple zeta from K on) with added diffuse functions, and with no counterpoise correction. Open shells are unrestricted, and so is a singlet where that lowers it. Each species has the spin that is lowest in ωB97M-V, which is the main method, and a saddle has the molecule's. ωB97M(2) is a double hybrid, which can fail badly for a partly filled d shell.", "CCSD(T)": "On restricted Hartree–Fock orbitals, in x2c-TZVPPall, plus MP2's change on going to x2c-QZVPPall with added diffuse functions. Hf to Hg instead have cc-pwCVTZ-PP and cc-pwCVQZ-PP, with core potentials. The valence is correlated, with any shells just under it. It isn't extrapolated to a complete basis.", "plane_waves": "Four functionals that are used on metals' surfaces are shown for comparison, and enter no rate. They are PAW single points on the same structures and spins, with 10 Å or more between periodic images, and cutoffs centred on 510 or 570 eV. RPBE has no dispersion, and optB88-vdW is close kin to rev-vdW-DF2, so their agreement shows little.", "thermal_terms": "An ideal gas of rigid rotors with unscaled harmonic vibrations, in one conformer. The entropy of modes under about 100 cm⁻¹ is damped by Grimme's formula. All the methods share these terms, and the spin–orbit shift.", "charges_and_bond_orders": "Intrinsic charges come from the DFT code's own form of intrinsic atomic orbitals, and bond orders are Wiberg–Mayer indices in similar orbitals.", "rates": "A channel with a saddle has transition-state theory's rate, with no tunnelling. One without is a rough ceiling, as no path was calculated: the equilibrium constant, times the rate at which its products would rejoin at every collision of hard spheres 5 Å across. That ceiling and kT/h cap every channel. A barrier to rejoining, a change of spin or the need to line up can make the real rate lower by powers of ten. Each is then slowed to 100 Pa of N2 by Lindemann and Hinshelwood's formula, with strong collisions and harmonic states. They're forward rates alone, and an error of 10 kJ/mol changes one 8-fold at 300 °C. The shared entropies' error can be tenfold too, and isn't in the spread."}, "check_against_measurements": "A check on 9 measured activation energies (of β-hydride elimination from alkyls of B, Al and Ga, and of the decay of SiH4, Si2H6 and GeH4) missed its marks, as only 5 gave a saddle in PBE0. With ωB97M-V added for such saddles, 9 of the same cases give one, and ωB97M-V is off by a mean of 10 kJ/mol (6.3%), and most on Si2H6, whose saddle lies under its products. Its changes between like molecules are 83% off, and too few are clear for a verdict. On 36 measured main-group bond enthalpies (nearly all to H, halogens or alkyls, and none of them to Ga or In), ωB97M-V is off by a mean of 10 kJ/mol (3.1%), and passes the marks that were set beforehand. Against 5 measured rates of silanes' and aluminium alkyls' eliminations at high pressure, the rates were off by a mean factor of 18.1 in ωB97M-V, 19.8 in PBE0-D3(BJ) and 86.0 in r²SCAN-D4. As free-energy barriers, in ωB97M-V, 8 differences between them of over 0.2 eV (0.68 on average) were 29% off, and 100% had the right sign. So ωB97M-V missed our pass mark (tenfold, with differences under 50% off and 85% right in sign). No transition metal's rate was checked, nor the slowing at low pressure.", "searched": {"starts_of_the_molecule": 36, "channels_ranked_by_the_learned_potential": 9, "saddles_sought": 5, "saddles_that_it_found": 5}, "doubts": ["Some of these results are doubtful; see the notes after them."], "channels": [{"reaction": "AlH2(CH2CHCH2) → AlH + CH3CHCH2", "how": "C and H join and leave the same Al", "products_less_the_molecule": {"enthalpy_at_298_K_kJ_per_mol": {"ωB97M-V": 129.1, "PBE0-D3(BJ)": 145.5, "r²SCAN-D4": 166.7, "ωB97M(2)": 126.6, "CCSD(T)": 122.6}, "agreement": "They agree on its sign, and span 44 kJ/mol, or 34% of ωB97M-V's.", "the_same_in_plane_waves": {"rev-vdW-DF2": 133.2, "r²SCAN+rVV10": 168.9, "optB88-vdW": 132.7, "RPBE": 116.4}, "PBE0-D3(BJ)_entropy_at_298_K_and_1_bar_J_per_mol_K": 147}, "saddle": {"notes": "It's the lowest of 16 tries with the learned potential, refined in PBE0-D3(BJ). It was followed downhill to both sides in PBE0-D3(BJ).", "over_the_molecule": {"enthalpy_at_298_K_kJ_per_mol": {"ωB97M-V": 129.1, "PBE0-D3(BJ)": 111.6, "r²SCAN-D4": 110.4, "ωB97M(2)": 127.6, "CCSD(T)": 123.1}, "agreement": "They agree on its sign, and span 19 kJ/mol, or 15% of ωB97M-V's.", "the_same_in_plane_waves": {"rev-vdW-DF2": 99.6, "r²SCAN+rVV10": 109.6, "optB88-vdW": 104.4, "RPBE": 102.6}, "PBE0-D3(BJ)_entropy_at_298_K_and_1_bar_J_per_mol_K": -8}, "in_PBE0-D3(BJ)": {"imaginary_wavenumber_cm⁻¹": 938, "breaking": [{"bond": "Al–C", "length_Å": 2.385, "PBE0_order": 0.29}, {"bond": "Al–H", "length_Å": 1.689, "PBE0_order": 0.54}], "forming": [{"bond": "C–H", "length_Å": 1.488, "PBE0_order": 0.39}], "atoms_Å": "Al 0.000 0.000 0.000; C -1.696 -0.623 1.557; H -1.941 0.027 2.389; H -1.676 -1.679 1.814; C -2.149 -0.270 0.264; H -2.579 0.712 0.108; C -1.602 -0.993 -0.843; H -1.448 -2.061 -0.729; H -1.883 -0.694 -1.847; H -0.055 1.591 0.049; H -0.210 -0.688 1.528"}}, "forward_rate_at_300_°C": {"log10_per_s_in_100_Pa_of_N2": {"ωB97M-V": 0.9, "PBE0-D3(BJ)": 2.0, "r²SCAN-D4": 1.0, "ωB97M(2)": 1.0, "CCSD(T)": 1.4}, "in_ωB97M-V": {"at_high_pressure": {"log10_per_s": 0.9, "Arrhenius_energy_kJ_per_mol": 133, "log10_of_the_prefactor_per_s": 13.0}, "log10_of_the_share_of_10_Pa_of_this_reactant_that_this_step_alone_would_split_at_equilibrium": -0.2}}}, {"reaction": "AlH2(CH2CHCH2) → AlH2 + CH2CHCH2", "how": "a ligand leaves the metal", "products_less_the_molecule": {"enthalpy_at_298_K_kJ_per_mol": {"ωB97M-V": 301.3, "PBE0-D3(BJ)": 283.3, "r²SCAN-D4": 274.3, "ωB97M(2)": 296.7, "CCSD(T)": 287.3}, "agreement": "They agree on its sign, and span 27 kJ/mol, or 9% of ωB97M-V's.", "the_same_in_plane_waves": {"rev-vdW-DF2": 276.2, "r²SCAN+rVV10": 276.4, "optB88-vdW": 271.7, "RPBE": 249.2}, "PBE0-D3(BJ)_entropy_at_298_K_and_1_bar_J_per_mol_K": 166}, "ceiling_on_the_forward_rate_at_300_°C": {"log10_per_s_in_100_Pa_of_N2": {"ωB97M-V": -8.8, "PBE0-D3(BJ)": -7.2, "r²SCAN-D4": -6.4, "ωB97M(2)": -8.4, "CCSD(T)": -7.6}, "in_ωB97M-V": {"at_high_pressure": {"log10_per_s": -8.8, "Arrhenius_energy_kJ_per_mol": 299, "log10_of_the_prefactor_per_s": 18.4}, "log10_of_the_share_of_10_Pa_of_this_reactant_that_this_step_alone_would_split_at_equilibrium": -7.4}}}, {"reaction": "AlH2(CH2CHCH2) → AlH(CH2CHCH2) + H", "how": "a ligand leaves the metal", "products_less_the_molecule": {"enthalpy_at_298_K_kJ_per_mol": {"ωB97M-V": 348.9, "PBE0-D3(BJ)": 320.8, "r²SCAN-D4": 321.0, "ωB97M(2)": 344.9, "CCSD(T)": 342.1}, "agreement": "They agree on its sign, and span 28 kJ/mol, or 8% of ωB97M-V's.", "the_same_in_plane_waves": {"rev-vdW-DF2": 330.8, "r²SCAN+rVV10": 320.3, "optB88-vdW": 332.3, "RPBE": 309.3}, "PBE0-D3(BJ)_entropy_at_298_K_and_1_bar_J_per_mol_K": 110}, "ceiling_on_the_forward_rate_at_300_°C": {"log10_per_s_in_100_Pa_of_N2": {"ωB97M-V": -15.3, "PBE0-D3(BJ)": -12.8, "r²SCAN-D4": -12.8, "ωB97M(2)": -14.9, "CCSD(T)": -14.7}, "in_ωB97M-V": {"at_high_pressure": {"log10_per_s": -15.3, "Arrhenius_energy_kJ_per_mol": 351, "log10_of_the_prefactor_per_s": 16.6}, "log10_of_the_share_of_10_Pa_of_this_reactant_that_this_step_alone_would_split_at_equilibrium": -10.9}}}], "these_channels_together": {"conditions": "10 Pa of the vapour in 100 Pa of N2. In ωB97M-V at 300 °C the fastest is AlH2(CH2CHCH2) → AlH + CH3CHCH2, which has the rate of its saddle. It's for single molecules, with no oligomer counted.", "fastest_of_them_at_300_°C": "the same in every method", "log10_of_the_forward_rate_per_s": {"100 °C": {"ωB97M-V": -5.6, "PBE0-D3(BJ)": -4.0, "r²SCAN-D4": -6.2, "ωB97M(2)": -5.4, "CCSD(T)": -4.7}, "200 °C": {"ωB97M-V": -1.7, "PBE0-D3(BJ)": -0.3, "r²SCAN-D4": -1.7, "ωB97M(2)": -1.5, "CCSD(T)": -1.0}, "300 °C": {"ωB97M-V": 0.9, "PBE0-D3(BJ)": 2.0, "r²SCAN-D4": 1.0, "ωB97M(2)": 1.0, "CCSD(T)": 1.4}, "400 °C": {"ωB97M-V": 2.7, "PBE0-D3(BJ)": 3.5, "r²SCAN-D4": 2.7, "ωB97M(2)": 2.8, "CCSD(T)": 3.1}}, "spread_across_methods_in_powers_of_ten": {"100 °C": 2.2, "200 °C": 1.5, "300 °C": 1.1, "400 °C": 0.8}, "°C_at_which_the_forward_rate_reaches_0.01_per_s": {"ωB97M-V": 190, "PBE0-D3(BJ)": 145, "r²SCAN-D4": 190, "ωB97M(2)": 185, "CCSD(T)": 170}, "°C_at_which_AlH2(CH2CHCH2) → AlH + CH3CHCH2_alone_would_split_1%_of_10_Pa_of_its_reactant_at_equilibrium": {"ωB97M-V": 155, "PBE0-D3(BJ)": 210, "r²SCAN-D4": 285, "ωB97M(2)": 150, "CCSD(T)": 135}}, "species": [{"species": "AlH2(CH2CHCH2)", "spin_in_ωB97M-V": "singlet", "in_PBE0-D3(BJ)": {"ligands": [{"ligand": "CH2CHCH2", "count": 1, "distances_Å": {"Al–C": [2.088, 2.147, 2.297]}, "summed_bond_order": 1.13, "intrinsic_charge_e": -0.31}, {"ligand": "H", "count": 2, "distances_Å": {"Al–H": [1.579]}, "summed_bond_order": 0.93, "intrinsic_charge_e": -0.23}], "centre's_charge_e": {"intrinsic": 0.74, "Bader": 2.23}, "dipole_moment_D": 1.57, "highest_filled_level_eV": -6.88, "orbital_gap_eV": 6.02, "zero_point_energy_kJ_per_mol": 218.9, "entropy_at_298_K_J_per_mol_K": 306, "atoms_Å": "Al 0.000 0.000 0.000; C 0.836 1.877 -0.367; H 0.325 2.174 -1.279; H 1.897 2.086 -0.345; C 0.118 1.964 0.861; H 0.719 1.964 1.769; C -1.219 1.661 1.015; H -1.648 1.587 2.004; H -1.909 1.747 0.183; H 0.732 -1.001 0.978; H -0.993 -0.378 -1.167"}}, {"species": "AlH2", "spin_in_ωB97M-V": "doublet", "in_PBE0-D3(BJ)": {"ligands": [{"ligand": "H", "count": 2, "distances_Å": {"Al–H": [1.601]}, "summed_bond_order": 0.94, "intrinsic_charge_e": -0.22}], "centre's_charge_e": {"intrinsic": 0.43, "Bader": 1.45}, "atoms_Å": "Al 0.000 0.000 0.000; H 0.896 1.289 0.314; H -1.083 0.102 -1.176"}}, {"species": "CH2CHCH2", "spin_in_ωB97M-V": "doublet", "in_PBE0-D3(BJ)": {"bond_lengths_Å": {"C–H": [1.08, 1.09], "C–C": [1.38]}, "atoms_Å": "C 0.000 0.000 0.000; H -0.491 -0.915 0.302; H 0.839 0.341 0.595; C -0.421 0.713 -1.101; H -1.267 0.323 -1.661; C 0.154 1.884 -1.545; H -0.220 2.401 -2.418; H 1.000 2.319 -1.027"}}, {"species": "AlH(CH2CHCH2)", "spin_in_ωB97M-V": "doublet", "in_PBE0-D3(BJ)": {"ligands": [{"ligand": "CH2CHCH2", "count": 1, "distances_Å": {"Al–C": [2.131, 2.138, 2.138]}, "summed_bond_order": 1.38, "intrinsic_charge_e": -0.35}, {"ligand": "H", "count": 1, "distances_Å": {"Al–H": [1.594]}, "summed_bond_order": 0.92, "intrinsic_charge_e": -0.21}], "centre's_charge_e": {"intrinsic": 0.57, "Bader": 1.62}, "atoms_Å": "Al 0.000 0.000 0.000; C -0.472 0.801 -1.925; H 0.254 0.957 -2.711; H -1.047 1.681 -1.643; C -1.070 -0.470 -1.783; H -0.613 -1.299 -2.318; C -1.874 -0.784 -0.665; H -2.191 -1.808 -0.515; H -2.557 -0.028 -0.286; H 1.243 -0.988 0.139"}}, {"species": "H", "spin_in_ωB97M-V": "doublet"}, {"species": "AlH", "spin_in_ωB97M-V": "singlet", "in_PBE0-D3(BJ)": {"ligands": [{"ligand": "H", "count": 1, "distances_Å": {"Al–H": [1.665]}, "summed_bond_order": 0.94, "intrinsic_charge_e": -0.26}], "centre's_charge_e": {"intrinsic": 0.26, "Bader": 0.78}, "atoms_Å": "Al 0.000 0.000 0.000; H 0.126 -0.850 1.426"}}, {"species": "CH3CHCH2", "spin_in_ωB97M-V": "singlet", "in_PBE0-D3(BJ)": {"bond_lengths_Å": {"C–H": [1.08, 1.09], "C–C": [1.32, 1.49]}, "atoms_Å": "C 0.000 0.000 0.000; H 0.525 0.502 0.806; H -0.525 0.626 -0.711; C 0.003 -1.321 -0.107; H -0.538 -1.779 -0.932; C 0.697 -2.253 0.824; H 1.432 -2.864 0.292; H 1.212 -1.713 1.619; H -0.012 -2.948 1.284"}}], "relaxed_again_in_plane_waves": {"method": "From the same search, relaxed in rev-vdW-DF2 with the spin held, and with vibrations by finite differences. Its entropy is harmonic, at 1 bar, with softer modes raised to 50 cm⁻¹.", "species": [{"species": "AlH2(CH2CHCH2)", "in_rev-vdW-DF2": {"spin": "singlet", "entropy_at_298_K_J_per_mol_K": 312, "wavenumbers_cm⁻¹_(imaginary_as_negative)": "64 357 400 435 450 478 514 688 724 762 787 845 913 1002 1019 1202 1251 1386 1446 1516 1892 1907 3024 3033 3051 3134 3150"}}]}, "notes_on_the_results": {"doubts": ["The DFT code warned of CH2CHCH2 in CCSD(T) (reference not lowest), so that method's value is less sure."]}, "run_times": ["search over shapes, conformers and spins, with the learned potential OrbMol-v2, 6 runs (2 to 11 atoms): 10 to 49 s each on 4 vCPUs (AMD EPYC, Intel Xeon).", "rev-vdW-DF2 relaxations and vibrations in plane waves, in the DFT code (11 atoms): 906 s on 8 vCPUs (AMD EPYC).", "single points in four functionals in plane waves, in the DFT code, 9 runs (1 to 11 atoms): 64 to 165 s each on 8 vCPUs (AMD EPYC).", "PBE0-D3(BJ) relaxations and vibrations, in the DFT code, 7 runs (1 to 11 atoms): 3 to 103 s each on 4 vCPUs (AMD EPYC).", "single points in four functionals, with PBE0's charges and bond orders, in the DFT code, 8 runs (1 to 11 atoms): 4 to 72 s each on 4 vCPUs (AMD EPYC).", "survey of the ways to fall apart, with the learned potential OrbMol-v2 (11 atoms): 39 s on 4 vCPUs (AMD EPYC).", "CCSD(T) in a triple-zeta basis, and MP2 in a quadruple-zeta one, in the DFT code, 6 runs (8 to 11 atoms): 7 to 50 s each on 8 vCPUs (AMD EPYC).", "CCSD(T) in a triple-zeta basis, and MP2 in a quadruple-zeta one, in the DFT code, 3 runs (1 to 3 atoms): 2 to 6 s each on 4 vCPUs (AMD EPYC).", "search for a saddle point, with the learned potential OrbMol-v2, 5 runs (11 atoms): 81 to 108 s each on 4 vCPUs (AMD EPYC, Intel Xeon).", "PBE0-D3(BJ) saddle search and vibrations, in the DFT code (11 atoms): 158 s on 4 vCPUs (AMD EPYC)."]}